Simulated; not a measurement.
{"formula": "La12MgGe5", "space_group": "Immm", "property": "magnetic ground state among collinear orders", "method": {"name": "r²SCAN", "program": "dft", "known_error": "On metals with no moment on V to Ni or in an f shell in our tests, it told rightly whether a magnet has a net moment or is an antiferromagnet in 4 of 7, gave moments to 7 of 18 that have no magnetic order, and made weak magnets' moments several times too large. Its competing phases and elements may have used any of our builds. Put on one zero, their energies agreed within 0.13 meV per atom in nine of ten, but about one magnetic run in fifty ended in another state."}, "notes": ["The moments are spins alone, and a site's is that within a sphere whose radius is about 0.4 of its atom's shortest bond.", "A label such as La1 counts that element's sites, in the structure's order.", "The polarisation is averaged over about 0.1 eV."], "caution": "Some of these results are doubtful; see the notes after them.", "values": {"magnetic_order": "ferromagnetic", "kind_of_order_is_decided_in_this_method": false, "net_moment_μB_per_formula_unit": 1.54, "magnetisation_T": 0.031, "site_moments_μB": {"La1": 0.05, "La2": 0.06, "La3": 0.04}, "spin_polarisation_at_fermi_level_percent": 4, "list_of_orders": [{"order": "parallel spins", "energy_meV_per_magnetic_atom": 0}, {"order": "no moments", "energy_meV_per_magnetic_atom": 1.0}]}, "structure": {"cell": {"a": 10.102, "b": 10.419, "c": 10.889}, "sites": [["La", "8l", 0, 0.1987, 0.2653], ["La", "8m", 0.2942, 0, 0.1781], ["La", "8n", 0.2332, 0.3237, 0], ["Mg", "2a", 0, 0, 0], ["Ge", "2c", 0.5, 0.5, 0], ["Ge", "4h", 0, 0.3723, 0.5], ["Ge", "4j", 0.5, 0, 0.3838]], "relaxed_in": "r²SCAN", "starting_structure": "a calculated one from the Alexandria database"}, "ground_state": {"method": "r²SCAN", "program": "dft", "energy_above_hull_meV_per_atom": 98}, "notes_on_the_results": {"notes": ["By their coarse meshes of k-points, the list's energies can be several meV off.", "The magnetic order is undecided, since the lowest states are too close to rank with confidence. One of them has no moments, and the values are for another. DFT often gives a metal weak moments that the real one lacks, so this one's may not be real.", "No state is clearly lower than this one, of those found from seven collinear starts. The list's distances and energies, per La, are from rougher runs with fewer k-points, on the structure relaxed from parallel spins. With the full k-points, and relaxed only where that promised a gain, the best other state lies 1.2 meV per La higher. One rougher run, whose opposed spins are slight within the atomic spheres, ended 0.2 meV per La above parallel spins, and isn't counted among the other states."]}}